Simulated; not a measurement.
{"property": "the formation energy and dipole of a step, from a vicinal face", "crystal": "bcc W", "terrace": "(100)", "step": "the step along [010]", "vicinal_face": "(901)", "PBEsol_sizes_ang": {"terraces' width": 14.2, "step's period": 3.16, "step's height": 1.58}, "series": ["The step along [010] on W(100), by the terraces' width", "The step along [010] between (100) terraces, on the (901) faces of bcc crystals, by the crystal"], "method": "Plane-wave PAW DFT in VASP 6.6.1, in r²SCAN+rVV10, PBEsol, RPBE and LDA, with the dataset W_sv (made for PBE), a cutoff of 400 eV and 0.3 eV of first-order Methfessel–Paxton smearing, from which the energies are extrapolated to none. In rVV10, b is 11.95. PBEsol relaxed the atoms, keeping their symmetry, until no force passed 0.007 eV/Å, with rough real-space projectors and 18 k-points in the whole zone. Each method's energy is a single point on that structure, stretched to the method's own bulk lattice, on 88 k-points in PBEsol and as dense a mesh in the others. Each slab's energy includes a small correction for the truncation of its Ewald sum. The runs have no spin. There is no spin–orbit, zero-point or thermal term. No reconstruction was tried, though some real faces and edges have one.", "definitions": "A vicinal face is a regular staircase of terraces and steps, each one layer high. The step's energy is the face's energy less that of its terraces, for each period or length of step, so it includes the steps' interaction at this spacing. The terraces' part is read from a straight line through the energies of relaxed flat slabs of 5 to 16 layers, whose single points have 1250 k-points, at as many W atoms for the area projected on the terrace. That fit, and the mean that gives the terrace's work function, weight the thicker slabs more. The dipole is the fall in the work function from the flat terrace's, times the face's area for each period of step and the vacuum's permittivity, and is positive with its positive end outward. Each slab was cut from the bulk crystal with a centre of inversion, so that its two faces are alike, and no atom is held. Lengths are in Å, and atoms are listed from the outermost in. Neighbours are those within 3.28 Å as cut. An atom's move and the mean change in its distances to them are from the slab as cut. Its d centre is the mean energy of its filled d states, relative to the Fermi level.", "known_errors": "This method missed our check against 13 measured step energies, some of which are free energies at high temperature. r²SCAN+rVV10's median error was 17% (PBEsol 11%, LDA 14%, RPBE 41%), within our mark of 20%, but only 61% of clearly different pairs came in the right order, where we asked for 80%. Its eight values on Cu, Ag, Pt and Pb were all within 20%, and two on TiN(100) within 31%. On Nb(110) it was five times the measured value, whose surface probably held oxygen. Its dipoles were 28% under the measured one on Cu(111), and 76% under on Pt(111). In PBEsol tests, steps' energies on Cu(111), Cu(100), Ru(0001), Mo(110) and Ir(111) stayed within ±1.5% in slabs 16 to 24 Å thick. Al's were up to 17% higher at 18 Å than at 24 Å with a denser k-mesh and wider smearing, and their dipoles were up to 3.5 times as large, or of the other sign. From 24 to 36 Å, four of Al's then stayed within ±3%, though their dipoles still moved by 10 to 28%. One on Ir(110) varied by ±9% from 18 to 30 Å, one on Pb(100) by ±10% from 18 to 24 Å, and one on Pb(111) by ±13% from 18 to 36 Å. On wide terraces of Cu and Ag, a k-mesh 1.7 times as dense each way moved them by 1 to 3%. Relaxing in each method moved those on Cu, Ru, Mo and TiN(100) by at most 0.5%. None of 13 steps found a lower structure when shaken in a cell twice as long.", "step_energy_meV_per_period": {"r²SCAN+rVV10": -120, "PBEsol": -61, "RPBE": -103, "LDA": -46}, "step_energy_meV_per_ang": {"r²SCAN+rVV10": -38.0, "PBEsol": -19.4, "RPBE": -32.2, "LDA": -14.5}, "agreement": "The methods agree on its sign, and their range is 91% of their mean.", "changes_in_PBEsol's_energy_per_period_in_numerical_checks": {"a slab about 13 Å thick in place of 18": "-33 meV (53%)", "a k-mesh about 1.25 times as coarse each way": "-1 meV (1%)", "the two flat slabs of the nearest thicknesses in place of the line through all": "+13 meV (22%)"}, "trial_with_spin": "In r²SCAN+rVV10, on the relaxation's k-mesh and begun with 1 μB on each transition-metal atom, the thinner slab kept no moment over 0.05 μB.", "vicinal_face's_surface_energy_J_per_m2": {"r²SCAN+rVV10": 4.677, "PBEsol": 4.319, "RPBE": 3.782, "LDA": 4.376}, "vicinal_face's_work_function_eV": {"r²SCAN+rVV10": 4.17, "PBEsol": 4.18, "RPBE": 3.92, "LDA": 4.39}, "step_dipole_debye_per_period": {"r²SCAN+rVV10": 0.042, "PBEsol": 0.041, "RPBE": 0.032, "LDA": 0.038}, "change_in_PBEsol's_dipole_on_the_thinner_slab": "+0.014 debye (33%)", "in_PBEsol": {"missing_neighbours_per_period_beyond_the_terraces'": 1.0, "estimate_from_the_terrace's_energy_and_square_roots_of_neighbour_counts_meV_per_period": 488, "fall_in_the_step's_energy_by_relaxation_meV_per_period": 94, "slab": {"face": "(901)", "atoms": {"W": 51}, "thickness_in_the_terrace's_layers": 11.3, "cell_ang": [[3.156, 0.0, 0.0], [1.578, 14.292, 0.0], [0.0, 0.0, 29.4]], "upper_face's_atoms_that_lack_neighbours": ["W at 1.58 7.00 23.21; 8 neighbours; moved by +0.00 +0.03 -0.20; bonds -3.0%; d centre -2.17 eV", "W at 1.58 3.85 22.89; 9 neighbours; moved by +0.00 +0.02 -0.18; bonds -2.3%; d centre -2.05 eV", "W at 1.58 0.75 22.57; 9 neighbours; moved by +0.00 +0.06 -0.15; bonds -2.0%; d centre -2.01 eV", "W at 3.16 11.83 22.21; 9 neighbours; moved by +0.00 -0.02 -0.16; bonds -2.0%; d centre -2.08 eV", "W at 3.16 8.68 22.04; 11 neighbours; moved by +0.00 -0.04 +0.02; bonds -0.9%; d centre -2.55 eV", "W at 3.16 5.57 21.68; 13 neighbours; moved by +0.00 -0.01 +0.01; bonds -0.9%; d centre -3.05 eV", "W at 3.16 2.44 21.33; 13 neighbours; moved by +0.00 +0.00 +0.01; bonds -1.0%; d centre -2.99 eV", "W at 1.58 13.59 21.02; 13 neighbours; moved by +0.00 -0.01 +0.04; bonds -0.5%; d centre -2.92 eV", "W at 1.58 10.46 20.66; 13 neighbours; moved by +0.00 +0.00 +0.03; bonds -0.4%; d centre -2.96 eV"]}}, "terrace's_surface_energy_J_per_m2": {"r²SCAN+rVV10": 4.748, "PBEsol": 4.368, "RPBE": 3.842, "LDA": 4.42}, "terrace's_work_function_eV": {"r²SCAN+rVV10": 4.21, "PBEsol": 4.22, "RPBE": 3.95, "LDA": 4.42}, "bulk_lattices_ang": {"r²SCAN+rVV10": {"a": 3.168}, "PBEsol": {"a": 3.156}, "RPBE": {"a": 3.198}, "LDA": {"a": 3.142}}, "doubts": ["Some of these results are doubtful; see the notes after them."], "notes_on_the_results": {"doubts": ["A numerical check moves PBEsol's -61 meV by 33 meV, so the values may be off by about as much.", "The thinner slab moves PBEsol's dipole of 0.041 debye by 0.014, so the dipoles are only rough.", "The energy is negative in r²SCAN+rVV10, PBEsol, RPBE and LDA, by which the unreconstructed terrace may be unstable against forming steps."]}, "run_times": ["r²SCAN+rVV10 fit of a bulk lattice, in VASP (1 atoms): 93 s on 16 vCPUs (AMD EPYC).", "PBEsol fit of a bulk lattice, in VASP (1 atoms): 35 s on 16 vCPUs (AMD EPYC).", "RPBE fit of a bulk lattice, in VASP (1 atoms): 32 s on 16 vCPUs (AMD EPYC).", "LDA fit of a bulk lattice, in VASP (1 atoms): 31 s on 16 vCPUs (AMD EPYC).", "PBEsol relaxation of a slab, in VASP, 2 runs (37 to 51 atoms): 643 to 1,291 s each on 32 vCPUs (AMD EPYC).", "r²SCAN+rVV10 single point of a slab, in VASP, 2 runs (37 to 51 atoms): 615 to 4,521 s each on 32 vCPUs (AMD EPYC).", "PBEsol relaxation of a slab, in VASP, 12 runs (5 to 16 atoms): 97 to 1,863 s each on 16 vCPUs (AMD EPYC, Intel Xeon).", "r²SCAN+rVV10 single point of a slab, in VASP, 12 runs (5 to 16 atoms): 330 to 2,533 s each on 16 vCPUs (AMD EPYC).", "PBEsol single point of a slab, in VASP, 3 runs (37 to 51 atoms): 1,409 to 2,980 s each on 32 vCPUs (AMD EPYC).", "PBEsol single point of a slab, in VASP, 13 runs (5 to 16 atoms): 114 to 1,319 s each on 16 vCPUs (AMD EPYC, Intel Xeon).", "RPBE single point of a slab, in VASP (51 atoms): 2,891 s on 32 vCPUs (AMD EPYC).", "RPBE single point of a slab, in VASP, 13 runs (5 to 16 atoms): 90 to 1,036 s each on 16 vCPUs (AMD EPYC, Intel Xeon).", "LDA single point of a slab, in VASP (51 atoms): 2,631 s on 32 vCPUs (AMD EPYC).", "LDA single point of a slab, in VASP, 14 runs (5 to 16 atoms): 77 to 1,094 s each on 16 vCPUs (AMD EPYC, Intel Xeon)."]}